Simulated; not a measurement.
{"formula": "Y2Ti2Ge2C", "space_group": "I4/mmm", "property": "magnetic ground state among collinear orders", "method": {"name": "r²SCAN", "program": "dft", "known_error": "On metals with no moment on V to Ni or in an f shell in our tests, it told rightly whether a magnet has a net moment or is an antiferromagnet in 4 of 7, gave moments to 7 of 18 that have no magnetic order, and made weak magnets' moments several times too large. Its competing phases and elements may have used one too. Put on one zero, their energies agreed within 0.13 meV per atom in nine of ten, but about one magnetic run in fifty ended in another state."}, "notes": ["The moments are spins alone, and a site's is that within a sphere whose radius is about 0.4 of its atom's shortest bond.", "The polarisation is averaged over about 0.1 eV.", "r²SCAN can give a metal moments that are too large, or that the real one lacks, and can choose the wrong order."], "caution": "Some of these results are doubtful; see the notes after them.", "values": {"magnetic_order": "ferromagnetic", "kind_of_order_is_decided_in_this_method": true, "net_moment_μB_per_formula_unit": 1.94, "magnetisation_T": 0.17, "site_moments_μB": {"Y": 0.1, "Ti": 0.41, "Ge": -0.06, "C": -0.08}, "spin_polarisation_at_fermi_level_percent": 61, "list_of_orders": [{"order": "parallel spins", "energy_meV_per_magnetic_atom": 0}, {"order": "spins opposed in none of the Ti–Ti pairs at 2.95 Å and half at 7.51 Å", "energy_meV_per_magnetic_atom": 20}, {"order": "spins opposed in half of the Ti–Ti pairs at 2.95 Å and half at 7.51 Å (0.3 μB on Ti)", "energy_meV_per_magnetic_atom": 28}, {"order": "spins opposed in all of the Ti–Ti pairs at 2.95 Å and none at 7.51 Å (0.2 μB on Ti)", "energy_meV_per_magnetic_atom": 37}]}, "structure": {"cell": {"a": 4.172, "c": 15.027}, "sites": [["Y", "4e", 0, 0, 0.1667], ["Ti", "4c", 0, 0.5, 0], ["Ge", "4e", 0, 0, 0.3737], ["C", "2a", 0, 0, 0]], "relaxed_in": "r²SCAN", "starting_structure": "a calculated one from the Alexandria database"}, "ground_state": {"method": "r²SCAN", "program": "dft", "energy_above_hull_meV_per_atom": 5}, "notes_on_the_results": {"notes": ["By their coarse meshes of k-points, the list's energies can be several meV off.", "This is the lowest state found from ten collinear starts. The list's distances and energies, per Ti, are from rougher runs with fewer k-points, on the structure relaxed from parallel spins. With the two compared states relaxed and with the full k-points, the best other state of short period (spins opposed in all of the pairs at 2.95 Å and none at 7.51 Å) lies 35 meV per Ti higher. An order that turns over less often, as with two layers up and two down, or unevenly, as with one spin in four, lies closer to parallel spins, at +18.8 meV per Ti with the full k-points, but isn't counted as the best other state. At least one more order whose period is longer than the shortest in its direction lies closer too, and isn't counted either. The list leaves out further states, from +39 up."]}}